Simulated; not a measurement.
{"formula": "Ni5RhSe8", "space_group": "F-43m", "property": "band gap", "method": {"name": "HSE06, without phonons or spin–orbit coupling", "program": "dft", "known_error": "In our tests HSE06 left no gap in two magnets that are measured to have one of about 1 eV or more."}, "notes": ["The calculation keeps the crystal's symmetry, so it could miss a gap that needs orbitals or charges to order, or atoms to pair.", "Spin–orbit coupling, which is left out, can open a gap in a partly filled 4d or 5d shell.", "An atomic sphere holds only a third to three quarters of a 4d or 5d ion's spin."], "caution": "Some of these results are doubtful; see the notes after them.", "values": {"band_gap_eV": 0.0, "sizes_of_the_largest_moments_within_atomic_spheres_μB": {"Ni": 1.18, "Rh": 1.05, "Se": 0.1}}, "structure": {"cell": {"a": 10.002}, "sites": [["Ni", "4a", 0, 0, 0], ["Ni", "16e", 0.6255, 0.6255, 0.6255], ["Rh", "4c", 0.25, 0.25, 0.25], ["Se", "16e", 0.3863, 0.3863, 0.3863], ["Se", "16e", 0.8667, 0.8667, 0.8667]], "relaxed_in": "r²SCAN", "starting_structure": "a calculated one from the Alexandria database"}, "ground_state": {"method": "r²SCAN", "program": "dft", "energy_above_hull_meV_per_atom": 36, "band_gap_eV": 0.0, "magnetic_order": "ferrimagnetic", "kind_of_order_is_decided_in_this_method": false}, "notes_on_the_results": {"notes": ["Neither spin has a gap at the Fermi level in HSE06.", "The moments change markedly in HSE06: one on Ni is 1.18 μB, against 0.24 μB in r²SCAN.", "HSE06's run for the gap ends with other moments than the ground state's: the net moment per formula unit goes from 0.51 to 0.03 μB.", "The remaining notes are on the crystal's structure and ground state.", "The magnetic order is undecided, since the lowest states are too close to rank with confidence. DFT often gives a metal weak moments that the real one lacks, so this one's may not be real."]}, "run_times": {"this_property": ["HSE06 single point with band energies, 2 runs (14 atoms, 4×4×4 k-mesh, bands at 1 k-point, spin-polarised): 3.7 to 10 min each on 16 vCPUs (AMD EPYC).", "PBEsol+U single point, 7 runs (14 atoms, 2×2×2 k-mesh, spin-polarised): 7 to 15 s each on 4 vCPUs (AMD EPYC), summing to 79 s.", "PBEsol+U search for the lowest filling of the orbitals (14 atoms, 2×2×2 k-mesh, spin-polarised, light settings): 15 s on 4 vCPUs (AMD EPYC).", "Together these used 3.7 vCPU-hours."]}}